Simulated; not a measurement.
{"formula": "Y2Co2NiB6", "space_group": "Cmmm", "property": "relaxed structure and formation energy", "method": {"name": "r²SCAN", "program": "dft", "known_error": "On alloys and other crystals with few anions or none in our tests, it missed measured formation enthalpies by 0.05 eV per atom and volumes by 1.5% on average. Its competing phases and elements may have used any of our builds. Put on one zero, their energies agreed within 0.13 meV per atom in nine of ten, but about one magnetic run in fifty ended in another state."}, "notes": ["A learned potential took the relaxation's first steps, and DFT finished it. No distortion of lower symmetry was looked for, except any that an order of spins or orbitals brings, so the crystal may be unstable against one.", "The hull is built from a list of measured and predicted phases of these elements, in the same method. Most of those were relaxed by a learned potential and then loosely by DFT, which in a few left the potential's cell as it was.", "In our tests the cohesive energies of 22 transition metals missed by 0.4 eV per atom on average, and a compound carries its elements' errors in proportion.", "The states at the Fermi level are averaged over about 0.1 eV.", "A label such as B1 counts that element's sites, in the structure's order.", "Our list of phases has no other structure of this formula, so none was compared.", "r²SCAN puts the magnetic metals Cr, Fe and Co too low in energy beside many of their compounds, so one that has been made can seem unstable, most of all where that element is among its competing phases. In our tests, the formation energies of CoSb, Co₂P, Zr₂Co, HfCo₂, FeGe, FeSi and Cr₃Si lay about 0.1 to 0.2 eV per atom above measured ones, but those of Pt's alloys with Cr or Fe (CrPt₃, FePt, FePt₃ and Fe₃Pt) lay about as far below."], "structure": {"cell": {"a": 7.673, "b": 8.591, "c": 3.462}, "sites": [["Y", "4i", 0, 0.2218, 0], ["Co", "4g", 0.2779, 0, 0], ["Ni", "2c", 0.5, 0, 0.5], ["B", "4h", 0.113, 0, 0.5], ["B", "8q", 0.2327, 0.353, 0.5]], "relaxed_in": "r²SCAN", "before_relaxation": {"source": "a calculated one, made by putting other elements into a structure from the Materials Project or the Crystallography Open Database and relaxing it with the learned potential PET-OMat", "space_group": "Cmmm", "cell": {"a": 7.645, "b": 8.593, "c": 3.493}, "sites": [["Y", "4i", 0, 0.2226, 0], ["Co", "4g", 0.2764, 0, 0], ["Ni", "2c", 0.5, 0, 0.5], ["B", "4h", 0.1139, 0, 0.5], ["B", "8q", 0.2325, 0.3513, 0.5]]}}, "values": {"formation_energy_eV_per_atom": -0.558, "energy_above_hull_meV_per_atom": 25, "cohesive_energy_eV_per_atom": 5.97, "band_gap_eV": 0.0, "states_at_fermi_level_per_eV_per_atom": 0.33, "unenhanced_sommerfeld_coefficient_mJ_per_K2_per_mol_of_atoms": 0.78, "density_g_per_cm3": 6.1, "volume_Å3_per_atom": 10.37, "magnetic_order": "none", "dimensions_of_bonding": 3, "is_polar": false, "nearest_neighbours_Å": {"B–B": 1.73, "Co–B": 2.14, "Ni–B": 2.19, "Y–B": 2.72}, "neighbours": {"Y": "12 B (4 at 2.72, 4 at 2.73 and 4 at 2.76 Å), 4 Co (2 at 2.86 and 2 at 2.94 Å), 2 Ni at 2.95 Å and 2 Y at 3.46 Å", "Co": "6 B at 2.14 Å, 2 Ni at 2.43 Å and 4 Y (2 at 2.86 and 2 at 2.94 Å)", "Ni": "4 B at 2.19 Å, 4 Co at 2.43 Å and 4 Y at 2.95 Å", "B1": "3 B at 1.73 Å, 2 Co at 2.14 Å and 4 Y at 2.72 Å", "B2": "2 B at 1.73 and 1.79 Å (128° apart), 2 Co at 2.14 Å, 1 Ni at 2.19 Å and 4 Y (2 at 2.73 and 2 at 2.76 Å)"}, "shortest_distances_of_other_pairs_Å": {"Co–Co": 3.41, "Ni–Ni": 3.46}, "lowest_mixture_of_other_formulas": [{"formula": "YNiB4", "space_group": "I4/mmm", "share_of_atoms": 0.545, "formation_energy_eV_per_atom": -0.631, "structure_is_from": "the Materials Project"}, {"formula": "YCo2B2", "space_group": "I4/mmm", "share_of_atoms": 0.455, "formation_energy_eV_per_atom": -0.526, "structure_is_from": "the Materials Project"}], "energy_above_that_mixture_meV_per_atom": 25}, "notes_on_the_results": {"notes": ["The formation energy is relative to hcp Y (ferromagnetic in r²SCAN, unlike the real metal; the moments lower that metal by about 40 meV per Y atom), ferromagnetic fcc Co (lower in r²SCAN than its usual form), ferromagnetic fcc Ni and α-rhombohedral B.", "No lower state came from starting with parallel or opposed spins."]}, "run_times": {"relaxation_and_ground_state": ["The learned potential PET-OMat, first guess at the structure, which DFT may not use (11 atoms): 8 s on 4 vCPUs (AMD EPYC).", "r²SCAN single point, 9 runs (11 atoms): from 8 s (400 k-points, light settings) to 22 s (400 k-points, spin-polarised, light settings) on 4 vCPUs (AMD EPYC), summing to 2.1 min.", "r²SCAN single point, 4 runs (22 atoms, spin-polarised, light settings): from 13 s to 15 s (both of those: 200 k-points) on 16 vCPUs (AMD EPYC), summing to 54 s.", "r²SCAN relaxation (11 atoms, 350 k-points, 6 steps): 9 s on 16 vCPUs (AMD EPYC).", "r²SCAN single point with band energies (11 atoms, 400 k-points, bands at 322 k-points): 8 s on 16 vCPUs (AMD EPYC).", "Together these used 28 vCPU-minutes."]}}